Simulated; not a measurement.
{"formula": "Sr2NI", "space_group": "P6_3/mmc", "property": "band gap", "method": {"name": "HSE06, without phonons or spin–orbit coupling, but for the values that name the coupling", "program": "dft", "known_error": "In our tests on 150 semiconductors to which it gave 1 to 4 eV, HSE06 missed the measured gap by 0.3 eV on average, and was up to about 1 eV too narrow in ionic ones."}, "notes": ["The change that spin–orbit coupling makes to the gap is from HSE06 made self-consistent with it."], "structure": {"cell": {"a": 3.994, "c": 15.401}, "sites": [["Sr", "4f", "1/3", "2/3", 0.5851], ["N", "2a", 0, 0, 0], ["I", "2c", "1/3", "2/3", 0.25]], "relaxed_in": "r²SCAN+rVV10", "starting_structure": "a calculated one from the Open Quantum Materials Database"}, "values": {"band_gap_eV": 2.82, "gap_type": "indirect", "valence_top_at": "K", "conduction_bottom_at": "Γ", "least_direct_gap_eV": 2.97, "least_direct_gap_at": "M", "band_gap_with_spin_orbit_eV": 2.82, "least_direct_gap_with_spin_orbit_eV": 2.95}, "ground_state": {"method": "r²SCAN+rVV10", "program": "dft", "energy_above_hull_meV_per_atom": 0, "band_gap_eV": 2.3, "band_gap_with_spin_orbit_eV": 2.3, "magnetic_order": "none"}, "run_times": {"this_property": ["HSE06 single point (8 atoms, 72 k-points): 10 s on 16 vCPUs (AMD EPYC).", "HSE06 single point with band energies (8 atoms, 50 k-points, bands at 2 k-points): 15 s on 16 vCPUs (Intel Xeon).", "HSE06+SOC single point with band energies (8 atoms, 50 k-points, bands at 2 k-points): 2.9 min on 16 vCPUs (Intel Xeon).", "Together these used 53 vCPU-minutes."]}}